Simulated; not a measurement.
{"formula": "RbPbScF6", "space_group": "Imma", "property": "effective masses", "method": {"name": "r²SCAN without spin–orbit coupling or phonons, as the bare bands' conductivity masses, averaged over each edge's carriers at 300 K", "program": "The DFT code and BoltzTraP2 26.3.1", "known_error": "Without spin–orbit coupling, masses in compounds of Tl, Pb, Bi, Po or At can be far off, and in our tests on two lead chalcogenides were about four times the measured ones or more."}, "notes": ["A carrier's mass is the harmonic mean over directions.", "The distance to the next band is the least at one k-point, among the states within 0.1 eV of the edge.", "Spin–orbit coupling on its heavy atoms can change the masses markedly.", "Coordinates of k are in the reciprocal axes of the conventional cell.", "The remaining notes are on the crystal's structure and ground state.", "The gap of a halide in r²SCAN is typically 25 to 35% too narrow, by our tests.", "With spin–orbit coupling a gap in r²SCAN is usually too narrow, so it needn't be nearer the real one than the gap without."], "values": {"electron_mass_mₑ": 0.92, "electron_masses_by_direction_mₑ": {"along b": 0.84, "along c": 0.87, "along a": 1.1}, "electron_density_of_states_mass_mₑ": 0.9, "effective_density_of_conduction_states_at_300_K_per_cm3": 2.1e+19, "conduction_bottom_at": "zone-boundary point k = (0, 0, 1)", "distance_to_the_next_conduction_band_eV": 0.78, "hole_mass_mₑ": 2.5, "hole_masses_by_direction_mₑ": {"along b": 1.0, "along c": 7.4, "along a": 14}, "hole_density_of_states_mass_mₑ": 4.8, "effective_density_of_valence_states_at_300_K_per_cm3": 2.7e+20, "valence_top_at": "zone-boundary point k = (0, 0, 1)", "distance_to_the_next_valence_band_eV": 0.52}, "structure": {"cell": {"a": 7.733, "b": 7.927, "c": 10.601}, "sites": [["Rb", "4e", 0, 0.25, 0.594], ["Pb", "4a", 0, 0, 0], ["Sc", "4c", 0.25, 0.25, 0.25], ["F", "4e", 0, 0.25, 0.1887], ["F", "4e", 0, 0.25, 0.8732], ["F", "16j", 0.2165, 0.0734, 0.3816]], "relaxed_in": "r²SCAN", "starting_structure": "a calculated one from the Alexandria database"}, "ground_state": {"method": "r²SCAN", "program": "dft", "energy_above_hull_meV_per_atom": 52, "magnetic_order": "none"}, "run_times": {"this_property": ["r²SCAN single point with band energies, 5 runs (18 atoms, 3×3×3 k-mesh): from 8 s (bands at 38 k-points) to 28 s (bands at 320 k-points) on 16 vCPUs (Intel Xeon), summing to 1.8 min.", "BoltzTraP2, band interpolation and Boltzmann transport (18 atoms, 3 bands, 496 irreducible k-points): 3 s on 4 vCPUs (AMD EPYC).", "Together these used 28 vCPU-minutes."]}}